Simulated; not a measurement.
{"material": "amorphous Hf₀.₉B₀.₁O₁.₉₅ on Si", "family": "amorphous insulators on silicon, germanium and other cubic channels", "design": {"channel": "Si", "host": "Hf", "guest": "B", "share": 0.1, "nitrogen": 0}, "what": "one periodic stack of amorphous Hf₀.₉B₀.₁O₁.₉₅ and Si(001), with two interfaces", "formula": "Hf34B4O90Si88", "method": "A stack is periodic, with two abrupt interfaces on Si(001), and has no native oxide, interlayer, hydrogen or fixed charge. The insulator has just enough extra anions to take the electrons of the faces' cut bonds. The insulator was melted and quenched between the faces by the learned potential PET-MAD, with every mass set to 25 u, under restraints that keep the channel whole, its back bonds free of anions, the anions apart and the film unpolarised. Then r²SCAN relaxed it for up to about eight steps at one k-point, with the channel's inner planes held, and lined up the two sides by the potentials at their atoms. The insulator's edges are medians over 6 cells of the glass alone, which PET-MAD quenched and r²SCAN relaxed. They are from PBE0 with 1/ε∞ of exact exchange, in one snapshot of PET-MAD's zero-point and 300 K vibrations. The channel's edges are HSE06's at r²SCAN's lattice, with the valence edge raised as spin–orbit coupling raises r²SCAN's. The code is our DFT code, but for the channel's lattice and spin–orbit shift and the glass's ε∞, which are VASP's.", "check_against_measurements": {"summary": "This method failed its check, against internal photoemission from one group on 12 channels and photoemission from seven groups on silicon. Between channels, a change in the insulator's conduction edge over the channel's valence edge was 0.68 eV off (root mean square), where 0.5 was allowed and predicting no change gives 0.70. A change of insulator was 0.69 eV off for electrons, against 0.64, and 0.87 for holes, against 0.92. Without silica, both were about twice as far off as predicting no change. Against internal photoemission, the conduction edges of insulators other than silica lay 0.5 eV too low on silicon, on average, and 0.5 eV too high on germanium. Barriers for holes were 0.7 eV too high on average, and Al₂O₃'s and HfO₂'s on silicon 0.9 to 2.3 eV too high. Nine of the alloy channels weren't compared, SiGe among them. The channel's gap, which the barrier for electrons subtracts, is unchecked, as are the density, the permittivity and the bonds.", "properties": {}}, "caveats": ["The potential feels no long-range field, and it sets where the ions near the interface end up, and so the interface's dipole. Melting eight pairs again in r²SCAN moved their mean barriers by up to 0.7 eV, and the standard errors leave that out.", "A stack has a gap if r²SCAN gives it over 0.3 eV at its one k-point. The others are averaged in, and the mean is unsound if they are the majority.", "By our own rule, a cell is partly crystallised if its cations' strongest Bragg peak is over half a perfect crystal's. Glassy ones have 0.15 to 0.4 of it, and some lie between.", "The hybrid's gaps of these glasses can miss those of real films by about 2 eV either way. Silica's is 9.9 eV against a measured 8.9 (Afanas'ev and Stesmans, 2000)."], "against_photoemission": "This very pair wasn't compared. In the check's HfO₂ on Si, the insulator's conduction edge over the channel's valence edge is 0.65 eV below the median of 3 series of measurements (whose values span 0.1 eV), and the barrier for holes is 1.12 eV above the median of 6 series of measurements (whose values span 0.6 eV). In the check's Hf₀.₉Si₀.₁O₂ on Si, the insulator's conduction edge over the channel's valence edge is 0.25 eV below one group's measured value, and the barrier for holes is 0.63 eV above one group's measured value. This design may miss by another amount.", "this_stack": {"electron_barrier_ev": 1.175, "hole_barrier_ev": 3.975, "r2scan_gap_at_one_k_point_ev": 1.23}, "mean_of_all_stacks": {"electron_barrier_ev": 1.274, "hole_barrier_ev": 3.879, "percent_with_a_gap": 100.0}, "partly_crystallised": false, "strongest_bragg_peak_of_the_cations": 0.262, "mean_atom_of_the_channel_faces": {"bonds_to_insulator_anions": 2.125, "bonds_to_insulator_cations": 0.0, "bonds_along_the_face": 0.0, "share_with_under_four_bonds": 0.0}, "largest_force_left_ev_angstrom": 0.12, "quench_ps": 13.8, "structure_from_learned_potential": {"lattice_angstrom": [[10.88, 0.0, 0.0], [0.0, 10.88, 0.0], [0.0, 0.0, 31.227]], "sites_fractional": [["Si", 0.0203, 0.0223, 0.4369], ["Si", 0.2388, 0.2161, 0.4371], ["Si", 0.9694, 0.4652, 0.4349], ["Si", 0.2676, 0.7693, 0.4353], ["Si", 0.4756, 0.9751, 0.4395], ["Si", 0.7566, 0.2696, 0.4303], ["Si", 0.5285, 0.5114, 0.4346], ["Si", 0.732, 0.7197, 0.4363], ["Si", 0.1277, 0.3668, 0.3956], ["Si", 0.3771, 0.1167, 0.3917], ["Si", 0.1236, 0.876, 0.3928], ["Si", 0.3756, 0.6206, 0.3948], ["Si", 0.6269, 0.3801, 0.3859], ["Si", 0.8743, 0.1233, 0.3929], ["Si", 0.6256, 0.8718, 0.3962], ["Si", 0.8748, 0.6185, 0.3919], ["Si", 0.0005, 0.2486, 0.3492], ["Si", 0.2489, 0.9972, 0.3479], ["Si", 0.9994, 0.7491, 0.3496], ["Si", 0.2484, 0.4975, 0.3508], ["Si", 0.498, 0.2476, 0.3481], ["Si", 0.7479, 0.9972, 0.3504], ["Si", 0.4992, 0.7492, 0.3502], ["Si", 0.7528, 0.5033, 0.3454], ["Si", 0.125, 0.125, 0.3049], ["Si", 0.375, 0.375, 0.3049], ["Si", 0.125, 0.625, 0.3049], ["Si", 0.375, 0.875, 0.3049], ["Si", 0.625, 0.125, 0.3049], ["Si", 0.875, 0.375, 0.3049], ["Si", 0.625, 0.625, 0.3049], ["Si", 0.875, 0.875, 0.3049], ["Si", 0.0, 0.0, 0.2613], ["Si", 0.25, 0.25, 0.2613], ["Si", 0.0, 0.5, 0.2613], ["Si", 0.25, 0.75, 0.2613], ["Si", 0.5, 0.0, 0.2613], ["Si", 0.75, 0.25, 0.2613], ["Si", 0.5, 0.5, 0.2613], ["Si", 0.75, 0.75, 0.2613], ["Si", 0.125, 0.375, 0.2178], ["Si", 0.375, 0.125, 0.2178], ["Si", 0.125, 0.875, 0.2178], ["Si", 0.375, 0.625, 0.2178], ["Si", 0.625, 0.375, 0.2178], ["Si", 0.875, 0.125, 0.2178], ["Si", 0.625, 0.875, 0.2178], ["Si", 0.875, 0.625, 0.2178], ["Si", 0.0, 0.25, 0.1742], ["Si", 0.25, 0.0, 0.1742], ["Si", 0.0, 0.75, 0.1742], ["Si", 0.25, 0.5, 0.1742], ["Si", 0.5, 0.25, 0.1742], ["Si", 0.75, 0.0, 0.1742], ["Si", 0.5, 0.75, 0.1742], ["Si", 0.75, 0.5, 0.1742], ["Si", 0.125, 0.125, 0.1307], ["Si", 0.375, 0.375, 0.1307], ["Si", 0.125, 0.625, 0.1307], ["Si", 0.375, 0.875, 0.1307], ["Si", 0.625, 0.125, 0.1307], ["Si", 0.875, 0.375, 0.1307], ["Si", 0.625, 0.625, 0.1307], ["Si", 0.875, 0.875, 0.1307], ["Si", 0.9943, 0.0015, 0.0864], ["Si", 0.2506, 0.2529, 0.0847], ["Si", 0.0025, 0.5013, 0.0832], ["Si", 0.2418, 0.7544, 0.087], ["Si", 0.495, 0.0049, 0.0875], ["Si", 0.7511, 0.252, 0.0853], ["Si", 0.5027, 0.4958, 0.0889], ["Si", 0.7574, 0.7515, 0.0859], ["Si", 0.1326, 0.3798, 0.0373], ["Si", 0.3765, 0.127, 0.0403], ["Si", 0.1145, 0.8773, 0.0418], ["Si", 0.3751, 0.6248, 0.05], ["Si", 0.6244, 0.3783, 0.0422], ["Si", 0.8757, 0.1268, 0.0403], ["Si", 0.6314, 0.888, 0.0475], ["Si", 0.8836, 0.6337, 0.0381], ["Si", 0.0312, 0.2206, 0.998], ["Si", 0.2328, 0.0099, 0.0005], ["Si", 0.0125, 0.7526, 0.9873], ["Si", 0.2966, 0.4884, 0.9988], ["Si", 0.5072, 0.2498, 0.9964], ["Si", 0.7191, 0.0282, 0.9982], ["Si", 0.5241, 0.7345, 0.0141], ["Si", 0.7478, 0.5094, 0.0001], ["O", 0.9007, 0.6161, 0.6422], ["O", 0.2607, 0.3261, 0.5933], ["O", 0.3821, 0.7662, 0.8097], ["O", 0.0632, 0.1125, 0.7261], ["O", 0.94, 0.7863, 0.9412], ["O", 0.5126, 0.5127, 0.8942], ["Hf", 0.2502, 0.9144, 0.8316], ["O", 0.4963, 0.7129, 0.7285], ["O", 0.9868, 0.5246, 0.9142], ["Hf", 0.9017, 0.7706, 0.6073], ["Hf", 0.5928, 0.6457, 0.928], ["O", 0.2655, 0.8374, 0.7128], ["Hf", 0.5644, 0.8397, 0.8418], ["O", 0.7945, 0.7672, 0.4802], ["O", 0.2226, 0.2708, 0.9178], ["O", 0.6992, 0.9864, 0.5211], ["Hf", 0.4974, 0.5664, 0.6831], ["O", 0.9113, 0.0578, 0.8927], ["O", 0.9699, 0.7374, 0.5476], ["O", 0.4766, 0.7658, 0.9645], ["Hf", 0.8303, 0.8922, 0.9004], ["O", 0.8365, 0.627, 0.7821], ["O", 0.2815, 0.9267, 0.9601], ["Hf", 0.2955, 0.6982, 0.7552], ["O", 0.523, 0.8858, 0.5503], ["O", 0.9036, 0.1318, 0.8046], ["O", 0.1338, 0.2892, 0.8364], ["O", 0.1628, 0.8019, 0.7899], ["O", 0.2733, 0.4981, 0.8656], ["Hf", 0.079, 0.2915, 0.6961], ["O", 0.1347, 0.7019, 0.9603], ["O", 0.4366, 0.2151, 0.7725], ["O", 0.4955, 0.4295, 0.4764], ["O", 0.8976, 0.8917, 0.7757], ["O", 0.1369, 0.0533, 0.8528], ["Hf", 0.2288, 0.0236, 0.7155], ["O", 0.74, 0.7876, 0.5832], ["O", 0.4905, 0.8581, 0.6517], ["O", 0.6185, 0.1354, 0.9893], ["O", 0.3158, 0.6241, 0.6822], ["O", 0.3741, 0.7004, 0.6022], ["Hf", 0.3621, 0.381, 0.9127], ["O", 0.9627, 0.9704, 0.4813], ["Hf", 0.5447, 0.3183, 0.6149], ["Hf", 0.5535, 0.7695, 0.6008], ["O", 0.7488, 0.7941, 0.7075], ["O", 0.6781, 0.7728, 0.893], ["O", 0.4432, 0.7365, 0.8868], ["Hf", 0.7778, 0.4988, 0.6672], ["O", 0.6633, 0.2232, 0.4673], ["Hf", 0.8515, 0.8914, 0.5217], ["O", 0.6243, 0.6262, 0.6391], ["Hf", 0.0552, 0.5897, 0.6881], ["O", 0.6698, 0.5397, 0.7171], ["Hf", 0.4221, 0.592, 0.8428], ["Hf", 0.4358, 0.224, 0.7098], ["O", 0.1061, 0.3305, 0.7598], ["Hf", 0.3029, 0.7585, 0.937], ["O", 0.9086, 0.885, 0.6621], ["Hf", 0.1683, 0.4582, 0.8086], ["O", 0.7558, 0.9585, 0.9545], ["O", 0.1799, 0.9601, 0.6511], ["Hf", 0.0477, 0.6772, 0.8916], ["O", 0.6703, 0.1678, 0.8095], ["B", 0.8713, 0.8121, 0.6978], ["O", 0.2574, 0.2059, 0.693], ["Hf", 0.0775, 0.1958, 0.8919], ["O", 0.1854, 0.5438, 0.5603], ["Hf", 0.4922, 0.1632, 0.8287], ["Hf", 0.0827, 0.1575, 0.7922], ["Hf", 0.7665, 0.0127, 0.7802], ["O", 0.2045, 0.7917, 0.8824], ["Hf", 0.7883, 0.1657, 0.8623], ["O", 0.3233, 0.2401, 0.4791], ["O", 0.5286, 0.2595, 0.5559], ["O", 0.4785, 0.397, 0.7014], ["O", 0.4389, 0.4693, 0.6231], ["O", 0.6223, 0.6305, 0.9955], ["O", 0.6846, 0.0377, 0.723], ["O", 0.1295, 0.1094, 0.9835], ["O", 0.7358, 0.529, 0.9439], ["O", 0.5903, 0.6552, 0.8184], ["O", 0.9205, 0.2944, 0.873], ["O", 0.3719, 0.8705, 0.4489], ["B", 0.6079, 0.2239, 0.916], ["O", 0.9379, 0.7842, 0.8562], ["O", 0.9378, 0.44, 0.6964], ["O", 0.601, 0.1283, 0.8883], ["O", 0.9385, 0.9504, 0.5816], ["O", 0.6263, 0.6186, 0.4491], ["O", 0.8627, 0.3652, 0.4479], ["O", 0.1535, 0.4418, 0.6618], ["O", 0.4201, 0.024, 0.7157], ["O", 0.3832, 0.3697, 0.986], ["O", 0.6205, 0.8678, 0.7776], ["O", 0.2289, 0.0365, 0.7795], ["Hf", 0.6792, 0.6771, 0.7613], ["O", 0.0632, 0.5921, 0.8313], ["Hf", 0.0962, 0.6346, 0.5182], ["O", 0.1274, 0.1214, 0.4501], ["Hf", 0.5627, 0.91, 0.7124], ["O", 0.5122, 0.1843, 0.6524], ["O", 0.2048, 0.7225, 0.4795], ["O", 0.9629, 0.7398, 0.7158], ["O", 0.7116, 0.3721, 0.6311], ["O", 0.1294, 0.5947, 0.7482], ["Hf", 0.9814, 0.7338, 0.7891], ["B", 0.5767, 0.9633, 0.5221], ["B", 0.1993, 0.2295, 0.589], ["O", 0.8557, 0.3987, 0.9924], ["O", 0.1325, 0.6918, 0.6366], ["O", 0.5065, 0.0295, 0.4894], ["O", 0.1395, 0.1305, 0.5853], ["O", 0.4291, 0.3017, 0.8597], ["O", 0.3132, 0.5567, 0.9508], ["O", 0.5118, 0.268, 0.9405], ["Hf", 0.5018, 0.2558, 0.4952], ["O", 0.9884, 0.2544, 0.9489], ["O", 0.3344, 0.5326, 0.7867], ["Hf", 0.0235, 0.0381, 0.6292], ["O", 0.9864, 0.1995, 0.6509], ["Hf", 0.264, 0.5196, 0.6159], ["Hf", 0.2837, 0.7941, 0.6498], ["Hf", 0.8711, 0.3951, 0.9289], ["O", 0.7253, 0.9571, 0.8457], ["O", 0.7182, 0.2845, 0.9122], ["O", 0.0166, 0.5203, 0.4802], ["O", 0.4313, 0.9823, 0.8404]]}, "structure_after_r2scan": {"lattice_angstrom": [[10.88, 0.0, 0.0], [0.0, 10.88, 0.0], [0.0, 0.0, 31.227]], "sites_fractional": [["Si", 0.0204, 0.0238, 0.436], ["Si", 0.237, 0.2162, 0.4366], ["Si", 0.9678, 0.4635, 0.435], ["Si", 0.2671, 0.7696, 0.4352], ["Si", 0.474, 0.9732, 0.4393], ["Si", 0.7563, 0.2699, 0.4302], ["Si", 0.5284, 0.512, 0.4348], ["Si", 0.7297, 0.7191, 0.436], ["Si", 0.1269, 0.3676, 0.3959], ["Si", 0.3771, 0.1171, 0.392], ["Si", 0.1233, 0.876, 0.3931], ["Si", 0.3747, 0.6201, 0.3955], ["Si", 0.6267, 0.3807, 0.3862], ["Si", 0.8733, 0.1236, 0.393], ["Si", 0.6247, 0.8718, 0.3963], ["Si", 0.8746, 0.6184, 0.3926], ["Si", 0.0002, 0.2487, 0.3491], ["Si", 0.249, 0.9968, 0.3478], ["Si", 0.9992, 0.7487, 0.3496], ["Si", 0.2481, 0.4976, 0.3507], ["Si", 0.4983, 0.2479, 0.3481], ["Si", 0.7478, 0.9971, 0.3501], ["Si", 0.4984, 0.7485, 0.3502], ["Si", 0.7529, 0.5035, 0.3455], ["Si", 0.125, 0.125, 0.3049], ["Si", 0.375, 0.375, 0.3049], ["Si", 0.125, 0.625, 0.3049], ["Si", 0.375, 0.875, 0.3049], ["Si", 0.625, 0.125, 0.3049], ["Si", 0.875, 0.375, 0.3049], ["Si", 0.625, 0.625, 0.3049], ["Si", 0.875, 0.875, 0.3049], ["Si", 0.0, 0.0, 0.2613], ["Si", 0.25, 0.25, 0.2613], ["Si", 0.0, 0.5, 0.2613], ["Si", 0.25, 0.75, 0.2613], ["Si", 0.5, 0.0, 0.2613], ["Si", 0.75, 0.25, 0.2613], ["Si", 0.5, 0.5, 0.2613], ["Si", 0.75, 0.75, 0.2613], ["Si", 0.125, 0.375, 0.2178], ["Si", 0.375, 0.125, 0.2178], ["Si", 0.125, 0.875, 0.2178], ["Si", 0.375, 0.625, 0.2178], ["Si", 0.625, 0.375, 0.2178], ["Si", 0.875, 0.125, 0.2178], ["Si", 0.625, 0.875, 0.2178], ["Si", 0.875, 0.625, 0.2178], ["Si", 0.0, 0.25, 0.1742], ["Si", 0.25, 0.0, 0.1742], ["Si", 0.0, 0.75, 0.1742], ["Si", 0.25, 0.5, 0.1742], ["Si", 0.5, 0.25, 0.1742], ["Si", 0.75, 0.0, 0.1742], ["Si", 0.5, 0.75, 0.1742], ["Si", 0.75, 0.5, 0.1742], ["Si", 0.125, 0.125, 0.1307], ["Si", 0.375, 0.375, 0.1307], ["Si", 0.125, 0.625, 0.1307], ["Si", 0.375, 0.875, 0.1307], ["Si", 0.625, 0.125, 0.1307], ["Si", 0.875, 0.375, 0.1307], ["Si", 0.625, 0.625, 0.1307], ["Si", 0.875, 0.875, 0.1307], ["Si", 0.9938, 0.0019, 0.0869], ["Si", 0.2511, 0.2526, 0.0848], ["Si", 0.0022, 0.5014, 0.0834], ["Si", 0.2411, 0.7544, 0.0875], ["Si", 0.4948, 0.0047, 0.0878], ["Si", 0.7505, 0.2523, 0.0856], ["Si", 0.5018, 0.4964, 0.0891], ["Si", 0.7571, 0.7515, 0.0863], ["Si", 0.1318, 0.3795, 0.0375], ["Si", 0.3763, 0.1265, 0.0402], ["Si", 0.1139, 0.877, 0.0425], ["Si", 0.3726, 0.6254, 0.05], ["Si", 0.6238, 0.3792, 0.0426], ["Si", 0.8757, 0.1269, 0.0407], ["Si", 0.6301, 0.8867, 0.0478], ["Si", 0.8826, 0.6341, 0.0383], ["Si", 0.032, 0.2195, 0.9989], ["Si", 0.2315, 0.0088, 0.0015], ["Si", 0.012, 0.7528, 0.9889], ["Si", 0.2959, 0.4868, 0.9996], ["Si", 0.5101, 0.2477, 0.9975], ["Si", 0.7203, 0.0264, 0.9996], ["Si", 0.5228, 0.7331, 0.0146], ["Si", 0.7472, 0.5092, 0.0006], ["O", 0.8968, 0.6207, 0.6431], ["O", 0.2546, 0.3263, 0.5941], ["O", 0.3795, 0.7657, 0.8099], ["O", 0.0618, 0.1143, 0.7274], ["O", 0.9397, 0.7875, 0.9422], ["O", 0.5108, 0.5117, 0.8945], ["Hf", 0.2493, 0.9132, 0.8325], ["O", 0.4963, 0.7148, 0.7288], ["O", 0.9854, 0.5257, 0.9154], ["Hf", 0.9003, 0.7726, 0.6065], ["Hf", 0.5918, 0.6445, 0.9285], ["O", 0.2672, 0.8408, 0.7142], ["Hf", 0.5632, 0.8383, 0.8426], ["O", 0.7916, 0.7688, 0.4802], ["O", 0.2243, 0.269, 0.9183], ["O", 0.6982, 0.9865, 0.5227], ["Hf", 0.4943, 0.5674, 0.6841], ["O", 0.9096, 0.0569, 0.8937], ["O", 0.968, 0.7386, 0.5472], ["O", 0.4755, 0.7639, 0.9647], ["Hf", 0.8287, 0.8909, 0.9015], ["O", 0.8351, 0.6266, 0.782], ["O", 0.2801, 0.9245, 0.9611], ["Hf", 0.2908, 0.6983, 0.7558], ["O", 0.5208, 0.8873, 0.5512], ["O", 0.9034, 0.1304, 0.8056], ["O", 0.1338, 0.2875, 0.8374], ["O", 0.1596, 0.8027, 0.7906], ["O", 0.2733, 0.4951, 0.8658], ["Hf", 0.0761, 0.294, 0.6972], ["O", 0.1334, 0.7006, 0.9616], ["O", 0.4377, 0.2119, 0.7735], ["O", 0.4948, 0.4298, 0.4768], ["O", 0.8948, 0.8913, 0.7772], ["O", 0.1366, 0.0514, 0.854], ["Hf", 0.2274, 0.0265, 0.7162], ["O", 0.737, 0.7864, 0.5849], ["O", 0.4923, 0.8604, 0.6518], ["O", 0.6219, 0.1355, 0.9898], ["O", 0.314, 0.6274, 0.6844], ["O", 0.373, 0.6975, 0.6047], ["Hf", 0.3631, 0.3802, 0.9142], ["O", 0.9614, 0.9722, 0.4807], ["Hf", 0.541, 0.3181, 0.6136], ["Hf", 0.5509, 0.7703, 0.6009], ["O", 0.7471, 0.7959, 0.708], ["O", 0.6774, 0.772, 0.8938], ["O", 0.4433, 0.735, 0.8867], ["Hf", 0.7728, 0.5016, 0.6663], ["O", 0.6628, 0.2229, 0.4673], ["Hf", 0.8514, 0.8926, 0.5204], ["O", 0.6214, 0.6241, 0.6395], ["Hf", 0.0485, 0.5902, 0.6888], ["O", 0.6688, 0.5405, 0.7171], ["Hf", 0.4211, 0.5905, 0.843], ["Hf", 0.4349, 0.2274, 0.7109], ["O", 0.1012, 0.3312, 0.761], ["Hf", 0.3014, 0.7569, 0.9382], ["O", 0.906, 0.8867, 0.6623], ["Hf", 0.1659, 0.457, 0.8097], ["O", 0.7547, 0.9576, 0.9552], ["O", 0.1767, 0.96, 0.6522], ["Hf", 0.0465, 0.6774, 0.8928], ["O", 0.6706, 0.1678, 0.8102], ["B", 0.8693, 0.8139, 0.6978], ["O", 0.2559, 0.2108, 0.6953], ["Hf", 0.0781, 0.1945, 0.8933], ["O", 0.1829, 0.5487, 0.5615], ["Hf", 0.4934, 0.1615, 0.83], ["Hf", 0.0815, 0.1569, 0.7932], ["Hf", 0.764, 0.0126, 0.781], ["O", 0.2048, 0.7895, 0.883], ["Hf", 0.7899, 0.1657, 0.8629], ["O", 0.3207, 0.2418, 0.4789], ["O", 0.525, 0.2603, 0.5551], ["O", 0.4718, 0.4025, 0.7059], ["O", 0.4342, 0.466, 0.6254], ["O", 0.6208, 0.629, 0.9956], ["O", 0.6814, 0.0385, 0.7238], ["O", 0.1286, 0.1079, 0.9834], ["O", 0.7355, 0.5291, 0.9443], ["O", 0.5894, 0.6552, 0.8183], ["O", 0.9219, 0.2935, 0.8738], ["O", 0.3709, 0.8694, 0.4505], ["B", 0.6086, 0.2228, 0.9167], ["O", 0.9366, 0.783, 0.8571], ["O", 0.9329, 0.4405, 0.6965], ["O", 0.6026, 0.1262, 0.8893], ["O", 0.937, 0.9514, 0.5819], ["O", 0.6251, 0.6188, 0.4507], ["O", 0.8615, 0.3647, 0.4492], ["O", 0.1518, 0.4446, 0.6637], ["O", 0.4178, 0.0271, 0.7156], ["O", 0.3839, 0.3693, 0.9861], ["O", 0.6185, 0.8688, 0.7782], ["O", 0.2272, 0.0355, 0.7802], ["Hf", 0.6781, 0.6781, 0.7612], ["O", 0.0626, 0.5918, 0.8323], ["Hf", 0.0941, 0.6343, 0.5175], ["O", 0.1261, 0.1223, 0.4508], ["Hf", 0.5596, 0.9114, 0.713], ["O", 0.5104, 0.1892, 0.6534], ["O", 0.2028, 0.722, 0.4796], ["O", 0.9613, 0.7436, 0.7164], ["O", 0.7059, 0.3747, 0.6307], ["O", 0.1232, 0.5975, 0.7487], ["Hf", 0.9794, 0.7332, 0.7902], ["B", 0.5756, 0.9635, 0.5224], ["B", 0.1961, 0.2283, 0.5889], ["O", 0.8529, 0.3964, 0.9924], ["O", 0.1324, 0.6909, 0.638], ["O", 0.5068, 0.0274, 0.4893], ["O", 0.1385, 0.1278, 0.5854], ["O", 0.4311, 0.2997, 0.8608], ["O", 0.3102, 0.5543, 0.9509], ["O", 0.5122, 0.2652, 0.9416], ["Hf", 0.4998, 0.2549, 0.4938], ["O", 0.9892, 0.2556, 0.9497], ["O", 0.3301, 0.5332, 0.787], ["Hf", 0.0214, 0.038, 0.6293], ["O", 0.9866, 0.1988, 0.652], ["Hf", 0.2604, 0.5217, 0.6167], ["Hf", 0.2818, 0.7951, 0.6513], ["Hf", 0.8702, 0.3947, 0.9295], ["O", 0.7235, 0.9558, 0.8462], ["O", 0.7172, 0.2858, 0.9122], ["O", 0.0156, 0.5181, 0.4809], ["O", 0.4303, 0.9813, 0.8412]]}, "definitions": "The barrier for holes is the channel's valence edge less the insulator's, and that for electrons is the insulator's conduction edge less the channel's. By our own rule, the glass's valence edge passes over one filled level for every 20 anions, which in oxides usually puts it 0.2 to 0.7 eV under the highest, and with nitrogen can put it further. Its conduction edge passes over up to as many empty levels that are spread over fewer than ten atoms.", "run_times": ["r²SCAN and HSE06 on the channel's crystal in our DFT code (8 atoms): 26 s on 16 vCPUs (Intel Xeon).", "melt, quench and vibrations of the glass with PET-MAD, 6 runs (103 atoms): 1,745 to 2,161 s each on 4 vCPUs (AMD EPYC).", "r²SCAN relaxation of the glass in our DFT code, 6 runs (103 atoms): 133 to 695 s each on 16 vCPUs (AMD EPYC, Intel Xeon).", "levels of the glass in our DFT code, once with HSE06 and twice with dielectric-dependent PBE0, 6 runs (103 atoms): 471 to 980 s each on 16 vCPUs (AMD EPYC).", "melt and quench of the insulator on the channel with PET-MAD, 10 runs (216 atoms): 718 to 1,140 s each on 16 vCPUs (Intel Xeon).", "r²SCAN relaxation of the stack in our DFT code, 10 runs (216 atoms): 165 to 324 s each on 16 vCPUs (AMD EPYC, Intel Xeon)."]}